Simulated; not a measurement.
{"formula": "Mo5B2P", "space_group": "I4/mcm", "property": "Bader charges", "method": {"name": "r²SCAN, with Bader's analysis of the density", "program": "our DFT code", "known_error": "In our tests on over 100 crystals, our DFT code's and VASP's mean charges of an element differed by 0.01 e in the median, and by about 0.3 e at most, in perchlorates, where our DFT code's match a calculation with all the electrons."}, "notes": ["A Bader charge is not an oxidation state: in a salt it's usually smaller, and in an alloy it also counts how the atoms share the space.", "Our own script averages the atoms' charges, and gives any maximum of the density on a bond between two like atoms of a non-metal or metalloid to those atoms.", "Electrons between the atoms, as in an electride, count as an atom's unless the density has a maximum there."], "structure": {"cell": {"a": 5.972, "c": 11.091}, "sites": [["Mo", "4c", 0, 0, 0], ["Mo", "16l", 0.1664, 0.6664, 0.14], ["B", "8h", 0.3818, 0.8818, 0], ["P", "4a", 0, 0, 0.25]], "relaxed_in": "r²SCAN", "starting_structure": "a calculated one from the Materials Cloud three-dimensional crystals database, as copied in the data set Massive Atomic Diversity"}, "values": {"mean_charges_e": {"Mo": 0.62, "B": -0.94, "P": -1.25}, "mean_basin_volumes_Å3": {"Mo": 13.3, "B": 8.9, "P": 14.8}}, "ground_state": {"method": "r²SCAN", "program": "our DFT code", "energy_above_hull_meV_per_atom": 0, "magnetic_order": "none"}, "run_times": {"this_property": ["Our DFT code, r²SCAN single point with Bader charges (16 atoms, 432 k-points): 35 s on 4 vCPUs (AMD EPYC)."]}}